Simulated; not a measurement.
{"formula": "Fe3Pt5", "space_group": "Cmmm", "property": "magnetic ground state among collinear orders", "method": {"name": "r²SCAN", "program": "dft", "known_error": "On metals of V to Ni other than oxides and halides in our tests, it told rightly whether a magnet has a net moment or is an antiferromagnet in 82 of 96, made strong magnets' net moments 14% too large on average, and gave moments to 13 of 22 that have no magnetic order. Its competing phases and elements may have used one too. Put on one zero, their energies agreed within 0.13 meV per atom in nine of ten, but about one magnetic run in fifty ended in another state."}, "notes": ["The moments are spins alone, and a site's is that within a sphere whose radius is about 0.4 of its atom's shortest bond.", "A label such as Fe1 counts that element's sites, in the structure's order.", "The values with spin–orbit coupling rest on a further run, with no atom moved and the spins started along c. All the others leave it out.", "r²SCAN puts the magnetic metals Cr, Fe and Co too low in energy beside many of their compounds, so one that has been made can seem unstable, most of all where that element is among its competing phases.", "r²SCAN can give a metal moments that are too large, or that the real one lacks, and can choose the wrong order."], "caution": "Some of these results are doubtful; see the notes after them.", "structure": {"cell": {"a": 7.648, "b": 7.756, "c": 3.862}, "sites": [["Fe", "2a", 0, 0, 0], ["Fe", "4j", 0, 0.2541, 0.5], ["Pt", "2b", 0.5, 0, 0], ["Pt", "4e", 0.25, 0.25, 0], ["Pt", "4h", 0.235, 0, 0.5]], "relaxed_in": "r²SCAN", "starting_structure": "a calculated one from the Alexandria database"}, "values": {"magnetic_order": "antiferromagnetic", "kind_of_order_is_decided_in_this_method": true, "net_moment_μB_per_formula_unit": 0.0, "site_moments_μB": {"Fe1": [3.28, -3.28], "Fe2": [3.48, -3.48], "Pt2": [0.32, -0.32, 0.0], "Pt3": [0.26, -0.26]}, "with_spin_orbit": {"sizes_of_spin_moments_μB": {"Fe": {"from": 3.27, "to": 3.46}, "Pt": {"from": 0.0, "to": 0.32}}}, "without_it_on_the_same_k_points": {"sizes_of_spin_moments_μB": {"Fe": {"from": 3.28, "to": 3.47}, "Pt": {"from": 0.0, "to": 0.32}}}, "list_of_orders": [{"order": "the ground state's order (spins opposed in none of the Fe1–Fe2 pairs at 2.75 Å, 2/3 of the Fe2–Fe2 pairs at 3.83 Å, none of the Fe1–Fe1 pairs at 3.86 Å, none of the Fe2–Fe2 pairs at 3.86 Å and half of the Fe1–Fe2 pairs at 4.70 Å)", "energy_meV_per_magnetic_atom": -2.2}, {"order": "spins opposed in none of the Fe1–Fe2 pairs at 2.75 Å, 2/3 of the Fe2–Fe2 pairs at 3.83 Å, none of the Fe1–Fe1 pairs at 3.86 Å, none of the Fe2–Fe2 pairs at 3.86 Å and all of the Fe1–Fe2 pairs at 4.70 Å", "energy_meV_per_magnetic_atom": -0.3}, {"order": "parallel spins", "energy_meV_per_magnetic_atom": 0}, {"order": "spins opposed in all of the Fe1–Fe2 pairs at 2.75 Å, 2/3 of the Fe2–Fe2 pairs at 3.83 Å, none of the Fe1–Fe1 pairs at 3.86 Å, none of the Fe2–Fe2 pairs at 3.86 Å and none of the Fe1–Fe2 pairs at 4.70 Å", "energy_meV_per_magnetic_atom": 44}]}, "ground_state": {"method": "r²SCAN", "program": "dft", "energy_above_hull_meV_per_atom": 1}, "notes_on_the_results": {"notes": ["By their coarse meshes of k-points, the list's energies can be several meV off.", "Spins are parallel out to 2.76 Å, and opposed in 2/3 of the Fe2–Fe2 pairs at 3.82 Å and in none of the Fe1–Fe1 pairs at 3.86 Å. The spins form (110) layers 1.4 to 2.7 Å apart, three up and three down.", "This is the lowest state found from 16 collinear starts. The list's distances and energies, per Fe, are from rougher runs with fewer k-points, on the structure relaxed from parallel spins. With the two compared states relaxed and with the full k-points, this state lies 4.1 meV per Fe below parallel spins. The list leaves out further states, from +25 up."]}}